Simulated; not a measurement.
{"formula": "NaVO2F2", "space_group": "P2_1", "property": "point defect", "of": {"defect": "Cl on O's site", "site": ["O", "2a", 0.2162, 0.0427, 0.5582]}, "method": {"name": "r²SCAN supercell at one k-point, searched from several starting structures in PBEsol, relaxed in VASP, given its energies by single points in our DFT code, corrected for its size, and set against HSE06's band edges", "program": "VASP 6.6.1 for the supercells' structures, with our DFT code for their energies, our DFT code for the band edges and the permittivity, and pydefect 0.10.1 for the correction", "known_error": "Twenty donors' levels were 0.15 eV from measured ones on average, but the seven deeper than 0.1 eV were 0.4 off and the worst 1.4; formation energies were 0.5 eV off for Schottky and Frenkel pairs, nearly all in halides, and a like calculation of neutral oxygen vacancies was 0.8 eV off. All those tests but the oxygen vacancies' had VASP's energies for the supercells, and not our DFT code's. The cells weren't relaxed again in our DFT code, which would usually change the energies only slightly. A capture's relaxation and emission peak are more sensitive to that."}, "notes": ["Only the nearest neighbours are listed, so longer bonds may be left out. In such a compound of V, HSE06's gap may be too wide as well as too narrow, and the levels' depths err with it. The edges' error also passes into the formation energies of charged states, and of those with a shallow or localised carrier.", "The remaining notes are on the crystal's structure and ground state.", "In a chromate or an alkali metal's vanadate, the gap in r²SCAN can be too wide, as four were by 15 to 23% in our tests."], "caution": "Some of these results are doubtful; see the notes after them.", "values": {"host_band_gap_eV": 3.86, "stable_charges": [1, 0], "further_charges_may_be_stable": true, "transition_levels": [{"charges": "+1/0", "above_valence_band_eV": 2.67, "below_conduction_band_eV": 1.19}], "formation_energy_with_fermi_level_at_valence_band_top_eV": {"+1": -1.86, "0": 0.81}, "formation_energy_with_fermi_level_in_mid_gap_eV": 0.07, "growth_for_these_energies": {"favours_the_defect": "most", "chemical_potentials_from_elements_at_0_K_eV": {"Cl": -1.2, "O": -1.55}, "in_equilibrium_with": ["Cl₂ gas at 1000 K and 1 bar", "solid V₆O₁₃ from the Materials Project", "solid Na₂VOF₄ from the Materials Project"]}, "unpaired_electrons": {"+1": 0, "0": 1}, "capture_of_a_carrier": {"charge_before": 0, "captures": "hole", "zero_phonon_line_eV": 2.67, "relaxation_energy_eV": 0.83, "mean_phonon_energy_meV": 78, "huang_rhys_factor": 10.6, "classical_barrier_to_nonradiative_capture_eV": 1.02, "emission_peak_if_radiative_eV": 1.84, "emission_width_at_300_K_eV": 0.63}}, "structure": {"cell": {"a": 6.38, "b": 3.532, "c": 7.151, "beta": 109.55}, "sites": [["Na", "2a", 0.1294, 0, 0.2143], ["V", "2a", 0.3638, 0.0394, 0.7854], ["O", "2a", 0.2162, 0.0427, 0.5582], ["O", "2a", 0.4065, 0.5116, 0.8598], ["F", "2a", 0.1237, 0.9988, 0.8873], ["F", "2a", 0.3587, 0.4985, 0.2423]], "relaxed_in": "r²SCAN", "starting_structure": "a measured one from the Crystallography Open Database"}, "ground_state": {"method": "r²SCAN", "program": "our DFT code", "energy_above_hull_meV_per_atom": 0, "magnetic_order": "none"}, "notes_on_the_results": {"notes": ["Charges from +1 to −1 were calculated, in a supercell of 72 atoms whose images lie 9.5 Å apart. There, at one mean-value k-point, away from Γ, VASP relaxed ten defect structures with PBEsol, and then, with r²SCAN, the best at each charge that the defect held. A relaxation stops, often at its first step in the second functional, once it is predicted to gain under 4 meV more in the first or 8 meV in the second, and that gain is counted. One that runs out of steps may have up to 50 meV left. The size correction (after Kumagai and Oba) uses a static permittivity of 6 to 23 by axis. Of two sites it is on the one that is lowest at a charge of +1, by 0.97 eV in PBEsol. Its other charges were started only there, and on another site its levels may differ.", "Aligned by the mean electrostatic potential, HSE06's valence-band top lies 0.72 eV below r²SCAN's, and its conduction-band bottom 0.56 eV above r²SCAN's, whose gap is 2.57 eV with the supercell's settings. Unless it is said below, a deep level stays put while those edges move, so its depth changes by that edge's shift.", "The formation energies and levels are from single points in our DFT code with r²SCAN, at the same k-point, on the structures that VASP relaxed: the perfect cell's and the defect's at charges of +1 and 0. The elements' energies are our DFT code's too, as the chemical potentials are. The structures, the spins, the orbitals that decide which states count and the relaxation that follows a capture are VASP's. So are r²SCAN's own gap and band edges above, and the energy by which the perfect crystal traps a carrier, which therefore compares only roughly with the energies here.", "At a charge of +1, it has 1 V at 2.24 Å and 1 Na at 2.56 Å, where O had 1 V at 1.58 Å and 1 Na at 2.34 Å, and lies 0.4 Å off the site. At a charge of 0, with one unpaired electron and 73% of the atoms' spin on one V, it has 1 V at 2.25 Å and 1 Na at 2.52 Å, where O had 1 V at 1.58 Å and 1 Na at 2.34 Å, and lies 0.5 Å off the site.", "At a charge of 0 the defect can capture a hole from the valence-band top, which frees 2.67 eV. The atoms then move, by 1.5 amu^½ Å in mass-weighted distance, and give 0.83 eV to phonons, so the emission peaks at 1.84 eV. Of that relaxation, 0.38 eV is the correction for the cell's size, mostly for the ions' polarisation beyond it. The motion and its forces are only those within the cell. By the forces that set off that motion, the phonons' mean energy is 78 meV, and so the Huang–Rhys factor is 11. That makes the band 0.60 eV wide at half its height in the cold, and 0.63 eV at 300 K. The two states' parabolas cross 1.0 eV up, which is the classical barrier to capture without light. Any error in HSE06's gap passes into these energies. Stiff modes rule the phonons' mean energy, so the Huang–Rhys factor is a lower bound. The hole is taken from its band's edge, though by this method it first traps itself in this crystal, by 0.88 eV, which would lower the zero-phonon line by as much. In our tests in GaN, this method's emission peaks were 0.15 to 0.9 eV too low.", "At a charge of −1 the extra electrons spread widely from each of the search's usual starting structures that settled in PBEsol, whose conduction band lies too low. So three distorted starting structures were relaxed again at a k-point where that band lies 0.07 eV higher. None gave a settled structure with those electrons localised in the gap. A DX centre isn't ruled out.", "Cl₂, F₂ and O₂ are taken as no richer than at 1000 K and 1 bar, and all else is at 0 K. With the Fermi level less than 1.86 eV above the valence-band top its energy is below zero, so it would form until it had pushed the Fermi level back. The supercell's shape and volume were held, and the strain around this Cl reaches its images, so the formation energies may be too high or too low."]}, "run_times": {"this_property": ["Our DFT code, r²SCAN single point (12 atoms, 60 k-points): 9 s on 4 vCPUs (AMD EPYC).", "Our DFT code, HSE06 single point with band energies (12 atoms, 60 k-points, bands at 4 k-points): 59 s on 16 vCPUs (AMD EPYC).", "Our DFT code, r²SCAN single point with band energies (12 atoms, 128 k-points, bands at 4 k-points): 13 s on 4 vCPUs (AMD EPYC).", "Our DFT code, r²SCAN DFPT Γ-point phonons, permittivity and Born charges with their ground state (12 atoms, 60 k-points, further k-points of its own for the field's response): 30 s on 16 vCPUs (AMD EPYC).", "pydefect, finite-size charge corrections, 11 runs: 3 s each on 4 vCPUs (AMD EPYC), summing to 33 s.", "Our DFT code, r²SCAN single point, 3 runs (72 atoms, 1 k-point): from 24 s (charged cell) to 52 s (spin-polarised) on 4 vCPUs (Intel Xeon), summing to 1.7 min.", "Its runs, timed or not, include those on the perfect crystal, and any on an element, but not those behind its hull of competing phases."]}}